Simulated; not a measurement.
{"material": "amorphous As₄₅Te₅₅", "nominal_atomic_percent": {"As": 45.0, "Te": 55.0}, "how_its_cells_were_made": "A learned potential (a NEP) cooled 6 melts of about 100 atoms (starting temperature 1200 K) at 0.7 K/ps, under 0.3 GPa, and another, PET-MAD, annealed them. VASP, in r²SCAN+rVV10 without spin, then relaxed each glass's atoms and volume at 0 K. The melts were cooled under a load, which was chosen to bring six trial glasses near their measured densities. So fast a quench leaves more disorder than a real glass has, and the composition may really crystallise or unmix.", "cell": "Number 2 of 6. One cell's values scatter about the glass's.", "atoms_in_the_cell": {"As": 46, "Te": 56}, "structure": {"method": "A learned potential's quench, last relaxed in r²SCAN+rVV10 by our DFT code.", "cubic_cell_side_angstrom": 14.865, "positions_angstrom": {"As": [[0.92, 12.9, 9.59], [14.77, 4.15, 6.23], [4.48, 3.41, 12.56], [13.33, 9.71, 6.7], [4.63, 12.3, 11.17], [1.04, 9.71, 6.94], [10.63, 2.44, 2.9], [10.97, 9.49, 3.73], [8.93, 8.25, 7.38], [13.32, 7.05, 4.05], [10.87, 8.05, 12.93], [6.82, 13.77, 0.02], [13.47, 9.52, 4.15], [6.27, 8.91, 10.11], [4.09, 2.98, 1.61], [7.11, 6.74, 6.64], [13.26, 1.29, 5.37], [6.92, 11.57, 13.84], [2.47, 6.26, 14.52], [10.9, 9.53, 10.91], [8.86, 2.57, 8.85], [3.84, 8.15, 5.12], [7.82, 10.66, 2.33], [0.0, 6.62, 5.97], [8.62, 7.71, 2.07], [14.09, 0.88, 12.38], [5.91, 14.86, 9.07], [7.62, 7.13, 11.15], [4.14, 6.68, 1.46], [4.51, 9.1, 0.95], [1.5, 12.17, 7.24], [2.27, 9.82, 1.75], [6.31, 2.45, 8.69], [6.25, 7.83, 4.49], [2.49, 7.11, 3.3], [10.11, 14.82, 6.47], [2.45, 12.25, 1.16], [12.85, 3.67, 4.73], [6.73, 1.56, 5.8], [4.48, 11.9, 13.64], [8.46, 8.61, 13.02], [3.94, 14.48, 7.61], [0.98, 0.55, 2.46], [12.94, 7.32, 7.21], [11.05, 8.03, 1.66], [11.29, 9.72, 14.71]], "Te": [[13.12, 1.23, 8.96], [9.61, 3.26, 13.6], [14.29, 3.7, 2.49], [13.97, 9.39, 0.02], [11.48, 3.88, 11.6], [9.5, 13.97, 14.76], [5.97, 2.85, 14.63], [1.52, 0.52, 13.72], [3.77, 9.39, 13.29], [13.33, 12.87, 6.21], [1.8, 9.01, 9.38], [14.46, 7.83, 12.62], [13.32, 3.99, 8.51], [0.51, 12.83, 2.77], [7.21, 10.21, 4.88], [13.23, 12.76, 9.05], [5.23, 7.32, 8.35], [3.57, 0.38, 1.73], [12.6, 14.76, 14.37], [4.17, 0.03, 11.09], [11.92, 0.15, 3.43], [8.39, 1.35, 2.02], [0.69, 6.39, 9.43], [13.55, 9.58, 10.63], [11.96, 3.1, 0.67], [7.66, 6.75, 14.7], [8.7, 0.78, 12.63], [2.0, 3.68, 14.81], [3.14, 10.52, 4.17], [4.4, 0.24, 5.11], [7.93, 10.3, 8.7], [4.42, 4.52, 6.02], [10.86, 6.57, 5.45], [13.07, 12.51, 12.75], [14.23, 6.51, 1.55], [9.71, 0.07, 9.08], [1.29, 12.58, 13.62], [6.15, 12.7, 2.3], [14.0, 3.55, 12.71], [6.69, 2.98, 3.5], [9.53, 6.67, 9.42], [2.4, 4.57, 4.11], [7.28, 12.52, 11.4], [1.01, 0.72, 9.51], [6.72, 3.48, 11.1], [4.09, 11.81, 7.58], [4.34, 6.09, 12.62], [9.3, 5.44, 3.26], [2.83, 2.92, 7.77], [2.76, 4.58, 9.95], [9.33, 2.98, 6.34], [10.17, 11.85, 2.7], [1.01, 1.01, 5.07], [7.83, 14.09, 5.49], [10.5, 12.04, 11.58], [10.68, 12.17, 6.67]]}}, "density": {"method": "The volume that VASP's r²SCAN+rVV10 gave after the learned potential's quench.", "known_error": "It was about 4% under the measured density in 32 chalcogenide glasses and films.", "g_per_cm3": 5.35}, "thermal_conductivity": {"method": "Calculated by the harmonic theory of Allen and Feldman, in r²SCAN+rVV10 without spin, by our plane-wave PAW DFT code. That relaxed the cell's atoms again at its volume, to 0.003 eV/Å, and found its force constants by perturbation theory, at 300 eV and Γ. They were interpolated to 4×4×4 wavevectors. The long-ranged forces of the Born charges are left out in this cell, where the filled and empty levels at that k-point, which may be a defect's, lie within 0.5 eV, and the levels there are smeared by 0.05 eV. A mode's diffusivity sums its couplings to the others by the heat flux, and we gave that sum's delta function a Gaussian's standard deviation of 0.3 meV, which is four spacings of the lower half of the modes. The modes have Bose–Einstein statistics, and the structure is frozen at every temperature. Anharmonicity, the long free paths of sound waves, any electrons' heat and a film's interfaces are left out.", "known_error": "It usually reads low, and it failed its check on changes. For about 35 chalcogenide glasses and films at room temperature, it gave a median of about 0.75 of the measured value, and 0.6 to 1.15 for eight in ten. Most bulk selenides read about 0.7, as did Ge₂Sb₂Te₅, the best-measured film, while one laboratory's films and two Te-rich glasses mostly read high. It followed the changes among bulk Ge–Ga–Se glasses, but among like tellurides it did worse than assuming none. Other temperatures are unchecked, and many such glasses soften or crystallise below 600 K.", "at_300_k_w_per_m_k": 0.149, "along_x_y_and_z_at_300_k_w_per_m_k": [0.149, 0.134, 0.162], "by_temperature_w_per_m_k": {"100 K": 0.139, "150 K": 0.145, "200 K": 0.147, "250 K": 0.148, "300 K": 0.149, "400 K": 0.149, "500 K": 0.149, "600 K": 0.15}}, "run_times": ["r²SCAN+rVV10 relaxation, perturbation theory and Allen–Feldman sums in our DFT code (102 atoms): 3,089 s on 16 vCPUs (AMD EPYC)."]}